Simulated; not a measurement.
{"formula": "HgGe4Br8", "space_group": "C2/m", "property": "Bader charges", "method": {"name": "r²SCAN+rVV10, with Bader's analysis of the density", "program": "our DFT code", "known_error": "In our tests on over 100 crystals, our DFT code's and VASP's mean charges of an element differed by 0.01 e in the median, and by about 0.3 e at most, in perchlorates, where our DFT code's match a calculation with all the electrons."}, "notes": ["A Bader charge is not an oxidation state: in a salt it's usually smaller, and in an alloy it also counts how the atoms share the space.", "Our own script averages the atoms' charges, and gives any maximum of the density on a bond between two like atoms of a non-metal or metalloid to those atoms.", "The values leave out spin–orbit coupling.", "The remaining notes are on the crystal's structure and ground state.", "The gap of a halide in r²SCAN+rVV10 is typically 25 to 35% too narrow, by our tests."], "structure": {"cell": {"a": 19.739, "b": 3.955, "c": 13.371, "beta": 129.19}, "sites": [["Hg", "2a", 0, 0, 0], ["Ge", "4i", 0.1541, 0, 0.4749], ["Ge", "4i", 0.3411, 0, 0.1587], ["Br", "4i", 0.0418, 0, 0.7643], ["Br", "4i", 0.2969, 0, 0.9308], ["Br", "4i", 0.3205, 0, 0.6637], ["Br", "4i", 0.3751, 0, 0.4196]], "relaxed_in": "r²SCAN+rVV10", "starting_structure": "a calculated one from the Alexandria database"}, "values": {"mean_charges_e": {"Hg": 0.01, "Ge": 1.0, "Br": -0.5}, "mean_basin_volumes_Å3": {"Hg": 45.8, "Ge": 18.1, "Br": 35.7}}, "ground_state": {"method": "r²SCAN+rVV10", "program": "our DFT code", "energy_above_hull_meV_per_atom": 58, "magnetic_order": "none"}, "notes_on_the_results": {"notes": ["The remaining notes are on the crystal's structure and ground state.", "The crystal's strongest bonds, judged by their lengths, formed chains before its relaxation, and now form a three-dimensional network."]}, "run_times": {"this_property": ["Our DFT code, r²SCAN+rVV10 single point with Bader charges (13 atoms, 120 k-points): 19 s on 16 vCPUs (Intel Xeon)."]}}